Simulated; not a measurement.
{"formula": "Hf2ZnIn", "space_group": "I4/mmm", "property": "relaxed structure and formation energy", "method": {"name": "r²SCAN", "program": "dft", "known_error": "On alloys and other crystals with few anions or none in our tests, it missed measured formation enthalpies by 0.05 eV per atom and volumes by 1.5% on average. Its competing phases and elements may have used any of our builds. Put on one zero, their energies agreed within 0.13 meV per atom in nine of ten, but about one magnetic run in fifty ended in another state."}, "notes": ["A learned potential took the relaxation's first steps, and DFT finished it. No distortion of lower symmetry was looked for, except any that an order of spins or orbitals brings, so the crystal may be unstable against one.", "The values with spin–orbit coupling rest on a further run, with no atom moved. All the others leave it out.", "The hull is built from a list of measured and predicted phases of these elements, in the same method. Most of those were relaxed by a learned potential and then loosely by DFT, which in a few left the potential's cell as it was.", "In our tests the cohesive energies of 22 transition metals missed by 0.4 eV per atom on average, and a compound carries its elements' errors in proportion.", "The states at the Fermi level are averaged over about 0.1 eV.", "The formation energy is relative to hcp Hf, hcp Zn and tetragonal In.", "Our list of phases has no other structure of this formula, so none was compared."], "structure": {"cell": {"a": 4.321, "c": 8.393}, "sites": [["Hf", "4d", 0, 0.5, 0.25], ["Zn", "2a", 0, 0, 0], ["In", "2b", 0, 0, 0.5]], "relaxed_in": "r²SCAN", "before_relaxation": {"source": "a calculated one from the Alexandria database", "space_group": "I4/mmm", "cell": {"a": 4.338, "c": 8.486}, "sites": [["Hf", "4d", 0, 0.5, 0.25], ["Zn", "2a", 0, 0, 0], ["In", "2b", 0, 0, 0.5]]}}, "values": {"formation_energy_eV_per_atom": -0.204, "energy_above_hull_meV_per_atom": 62, "cohesive_energy_eV_per_atom": 4.35, "band_gap_eV": 0.0, "states_at_fermi_level_per_eV_per_atom": 0.69, "unenhanced_sommerfeld_coefficient_mJ_per_K2_per_mol_of_atoms": 1.63, "density_g_per_cm3": 11.39, "volume_Å3_per_atom": 19.59, "magnetic_order": "none", "formation_energy_with_spin_orbit_eV_per_atom": -0.204, "band_gap_with_spin_orbit_eV": 0.0, "states_at_fermi_level_with_spin_orbit_per_eV_per_atom": 0.68, "dimensions_of_bonding": 3, "is_polar": false, "nearest_neighbours_Å": {"Hf–In": 3.01, "Hf–Zn": 3.01}, "neighbours": {"Hf": "4 Zn at 3.01 Å, 4 In at 3.01 Å and 4 Hf at 3.06 Å [cuboctahedron]", "Zn": "8 Hf at 3.01 Å and 4 In at 3.06 Å [cuboctahedron]", "In": "8 Hf at 3.01 Å and 4 Zn at 3.06 Å [cuboctahedron]"}, "lowest_mixture_of_other_formulas": [{"formula": "Hf2Zn2In", "space_group": "Cmmm", "share_of_atoms": 0.625, "formation_energy_eV_per_atom": -0.293, "structure_is_from": "OQMD"}, {"formula": "Hf2In", "space_group": "I4/mmm", "share_of_atoms": 0.375, "formation_energy_eV_per_atom": -0.22, "structure_is_by_analogy": true}], "energy_above_that_mixture_meV_per_atom": 62}, "notes_on_the_results": {"notes": ["No lower state came from starting with parallel or opposed spins. The first, coarse run had moments, which died in the relaxation."]}, "run_times": {"relaxation_and_ground_state": ["The learned potential PET-MAD, first guess at the structure, which DFT may not use (4 atoms): 9 s on 4 vCPUs (AMD EPYC).", "r²SCAN single point, 10 runs: from 6 s (4 atoms, 432 k-points, light settings) to 27 s (8 atoms, 216 k-points, spin-polarised, light settings) on 4 vCPUs (Intel Xeon), summing to 2.2 min.", "r²SCAN relaxation, 2 runs (4 atoms, 432 k-points, spin-polarised, 4 steps): 21 to 26 s each on 4 vCPUs (Intel Xeon).", "r²SCAN relaxation (4 atoms, 3,200 k-points, 6 steps): 18 s on 16 vCPUs (Intel Xeon).", "r²SCAN single point with band energies (4 atoms, 600 k-points, bands at 307 k-points): 17 s on 4 vCPUs (Intel Xeon).", "r²SCAN single point with density of states (4 atoms, 2,025 k-points): 15 s on 4 vCPUs (Intel Xeon).", "r²SCAN+SOC single point with density of states (4 atoms, 2,025 k-points): 8 s on 16 vCPUs (AMD EPYC).", "Together these used 22 vCPU-minutes."]}}